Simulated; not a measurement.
{"property": "capture of carriers at a defect's level", "host": "wurtzite AlN", "formula": "AlN", "space_group": "P6_3mc", "defect": "Ga on a site of Al next to a vacancy of Al", "symbol": "Ga_Al–v_Al", "level": "(0/-1)", "series": ["Capture at the levels of Ga_Al–v_Al in wurtzite AlN", "Capture at the (0/-1) level of Ga_Al in wurtzite AlN, alone and with a neighbouring defect", "Capture at the (0/-1) level of v_Al in wurtzite AlN, alone and with a neighbouring defect"], "method": "Every value is calculated by DFT, and not measured, in our plane-wave PAW DFT code. Each is under its method's name: the screened hybrid HSE06; DD-r²SCAN, which is r²SCAN with a share of 1/ε∞ = 0.236 of unscreened exact exchange; the middle-range hybrid HISS; or plain r²SCAN, whose gap is too narrow. The cell has 160 sites, on r²SCAN's lattice, with one mean-value k-point and smooth cutoffs centred on 480 eV (HSE06 and HISS) and 510 eV (DD-r²SCAN and r²SCAN). Each charge's start came from a search of many sites, shapes and spins in r²SCAN and HSE06, on an earlier build. HSE06 relaxed those starts. To find two states that a downhill path joins, one charge's structure is then given the other charge and relaxed. Each method relaxed both states at those spins, and followed each along the line through the minima, with closed shells kept unpolarised. Lower electronic states were searched for at both minima's structures, and not at the other points. The points take a looser SCF tolerance than the default, which moved a test's energy by under 0.2 meV. Where the carrier leaves its orbital on the defect, the difference of the two curves is extended as a straight line. Levels have Kumagai and Oba's correction (Phys. Rev. B 89, 195205), and count from that method's own band edges. The ions beyond the cell are added, as a second vibration that a point charge displaces, to the relaxation energies, Huang–Rhys factors, light, barriers and cross-sections. Cross-sections follow Alkauskas, Yan and Van de Walle (Phys. Rev. B 90, 075202), on each method's anharmonic curves. All take HSE06's electron–phonon coupling with the bands within 26 meV of the edge, uncorrected for the cell's charge, and a point charge's Sommerfeld factor at HSE06's harmonic mean mass. That analysis is by our own code. There is no spin–orbit coupling, dispersion term, vibrational entropy or narrowing of the gap by vibrations.", "lab_check": {"result": "This kind missed most of the marks that were set before it was compared with measurements. Only its levels passed. The figures are HSE06's, mostly for Si, Ge and GaN, and no gate oxide or silicon nitride was checked.", "levels": "Passed in HSE06 and DD-r²SCAN, and missed in the other two. 55 of 57 were found, and missed by 0.13 eV on average (10% of the gap), and by up to 0.67. DD-r²SCAN's missed by 0.13, HISS's by 0.18 and r²SCAN's by 0.28. Differences within a host missed by 0.14 eV, which is 90% of their mean size, though those over 0.2 eV had the right sign in 93% of pairs. The only three in oxides (Ga₂O₃ and ZnO) were all about 0.4 eV too shallow (34 to 71% of their depth). HSE06's gaps of GaN and AlN are 8% too narrow, and the other hybrids' 5 to 16% too wide. Oxides' gaps may be further off.", "relaxation_energies": "Missed. 20 were too large by 0.17 eV on average (53% of the measured mean), as an offset and not a factor, and the other hybrids' were larger still. In GaN about 0.07 eV of that comes from how the measured ones are defined. Changes within a host were good to 28%, and those over 0.1 eV had the right sign in 96% of pairs. Ten phonon energies were 37% too low, largely as they leave out the ions beyond the cell.", "light": "Missed. All 16 energies were too low, by 0.45 eV on average (17%; DD-r²SCAN's missed by 12% and HISS's by 11%) and by up to 1.3 in ZnO, though changes over 0.2 eV within a host all had the right sign. Ten widths in GaN were within 11% on average, but their order was unreliable.", "cross_sections": "Missed badly. 30 of 44 got a value. The 16 that release under three times their relaxation energy were off by a median factor of 10, and by up to 10⁵. The other 14 were off by a median factor of about 6,000, and by up to 10¹⁰ or more, nearly all too low, as were all 7 at attractive centres.", "barriers": "Missed. The cross-sections' own had a value for only 11, which missed by 0.02 eV on average, or as much as their size. Of the 16 classical barriers on the curves, 8 were under 0.1 eV, and the rest were 0.12 to 2.3 eV. So a high barrier or a small cross-section here doesn't show that the real capture is slow."}, "known_error": "A random sample, of 69 levels of 25 defects, was repeated in HSE06 in a cell about twice as large, at one k-point. In gaps over 2 eV the levels moved by 0.3% of the gap on average, the relaxation energies by 1.5% of their mean and the barriers by 5% of theirs. In narrower gaps those were 1.3%, 7% and 27%, the last mostly in a few cases. Cross-sections typically moved under twofold, but at worst by over 10⁵ (in Ge). By the later, fuller set of those repeats, about one in nine distances between the minima, and one in seven Huang–Rhys factors, moved by 10% or more. Searching 26 crossings in all coordinates changed their barriers by about 20% of their mean, and lowered 5 by over 0.1 eV. In a small cell, VASP's HSE06 repeated 172 sums of the two relaxation energies to 0.3% of their mean in the wider gaps, and to 0.5% in the narrower. In one more it ended in another electronic state, and was 55% higher. A barrier that rests on an extended curve is rough. Searching 61 defects again, with three times the random moves, found a lower state at 7 of their 183 stable charges (4%).", "definitions": "Q is the mass-weighted distance along the straight line from the higher charge's minimum (x = 0) to the lower's (x = 1). A charge's relaxation energy is its energy at the other's structure above its own minimum. Its phonon energy is from the cell's curvature along Q about that minimum, and its Huang–Rhys factor counts the phonons in its relaxation. A barrier on the curves is the least classical energy at which the two states meet, with the carrier at its band's edge. Tunnelling or a crossing off the line can make a real activation energy far lower, and a repulsive centre's field adds to it. Marcus's is (released − λ)²/4λ, for the mean relaxation energy λ, where the two are within twofold. A capture is inverted if it releases more than the final charge's relaxation energy. Light's energies are vertical ones, between the level and that band's edge. They're given where they lie in the gap and both charges keep the carrier on the defect, and don't show that it glows. A width is at half height, for a Gaussian. It takes one vibration along the line for all those in the cell, and so is narrower than they would give wherever soft and stiff ones both take part. A cross-section is for direct capture by many phonons alone, into one final structure, and is the coefficient over √(3kT/m), with the density-of-states mass. It leaves out capture through excited or hydrogen-like states, other vibrations, Auger capture and light, so a real one can be far larger. The carrier is taken to be in its band, though many oxides trap holes by themselves. A host's atom between the sites, with an empty site beside it, has sometimes just swung aside by about 1 Å, with its bonds whole. A small v is a vacancy.", "notes_with_values_in_HSE06_unless_they_name_another_method": ["Some of these results are doubtful; see the notes after them."], "band_gap_eV": {"HSE06": 5.59, "DD-r²SCAN": 6.65, "HISS": 6.62, "r²SCAN": 4.91}, "level_above_valence_band_eV": {"HSE06": 1.99, "DD-r²SCAN": 2.5, "HISS": 2.42, "r²SCAN": 1.51}, "distance_between_the_minima_u½Å": {"HSE06": 1.12, "DD-r²SCAN": 1.2, "HISS": 1.25, "r²SCAN": 0.92}, "longest_move_of_an_atom_Å": {"HSE06": 0.08, "DD-r²SCAN": 0.11, "HISS": 0.12, "r²SCAN": 0.07}, "part_of_each_relaxation_energy_from_ions_beyond_the_cell_eV": 0.2, "states": [{"charge": 0, "net_spin_μB": 3, "structure_in_HSE06": "One Ga lies on a 4-fold site of Al, with 4 N at 1.92 to 1.95 Å. A 4-fold site of Al is empty, 3.06 Å from the Ga.", "relaxation_energy_eV": {"HSE06": 0.63, "DD-r²SCAN": 0.71, "HISS": 0.81, "r²SCAN": 0.52}, "phonon_energy_meV": {"HSE06": 52, "DD-r²SCAN": 57, "HISS": 58, "r²SCAN": 55}, "Huang_Rhys_factor": {"HSE06": 10.0, "DD-r²SCAN": 11.0, "HISS": 12.0, "r²SCAN": 7.5}}, {"charge": -1, "net_spin_μB": 2, "structure_in_HSE06": "One Ga lies on a 4-fold site of Al, with 4 N at 1.91 to 1.95 Å. A 4-fold site of Al is empty, 3.07 Å from the Ga.", "relaxation_energy_eV": {"HSE06": 0.65, "DD-r²SCAN": 0.73, "HISS": 0.84, "r²SCAN": 0.47}, "phonon_energy_meV": {"HSE06": 59, "DD-r²SCAN": 60, "HISS": 61, "r²SCAN": 60}, "Huang_Rhys_factor": {"HSE06": 9.4, "DD-r²SCAN": 11.0, "HISS": 12.0, "r²SCAN": 6.3}}], "electron_capture": {"reaction": "Ga_Al–v_Al(0) + e⁻ → Ga_Al–v_Al(-1)", "centre": "neutral", "energy_released_eV": {"HSE06": 3.6, "DD-r²SCAN": 4.15, "HISS": 4.2, "r²SCAN": 3.4}, "barrier_rests_on_an_extended_curve_in": "HSE06, DD-r²SCAN, HISS and r²SCAN", "barrier_on_the_curves_eV": {"HSE06": "over 2.5", "DD-r²SCAN": "over 2.5", "HISS": "over 2.5", "r²SCAN": "over 2.5"}, "Marcus's_barrier_eV": {"HSE06": "over 2.5", "DD-r²SCAN": "over 2.5", "HISS": "over 2.5", "r²SCAN": "over 2.5"}, "emitted_light_eV": {"HSE06": 2.95, "DD-r²SCAN": 3.43, "HISS": 3.36, "r²SCAN": 2.93}, "its_width_at_0_K_eV": {"HISS": 0.53, "r²SCAN": 0.41}, "absorbed_light_that_frees_the_carrier_eV": {"HSE06": 4.23, "DD-r²SCAN": 4.86, "HISS": 5.01, "r²SCAN": 3.92}, "doubts_on_the_cross_section": "In HSE06 the capture releases over three times its relaxation energy, where one vibration gives far too little, and other routes usually take over.", "direct_multiphonon_cross_section_at_300_K_cm²": {"HSE06": "under 1e-24", "DD-r²SCAN": "under 1e-24", "HISS": "under 1e-24", "r²SCAN": "under 1e-24"}, "in_HSE06": {"coupling_eV_per_u½Å": 0.0087, "coupling_taken_at": "Ga_Al–v_Al(-1)", "Sommerfeld_factor_at_300_K": 1.0}}, "hole_capture": {"reaction": "Ga_Al–v_Al(-1) + h⁺ → Ga_Al–v_Al(0)", "centre": "attractive", "energy_released_eV": {"HSE06": 1.99, "DD-r²SCAN": 2.5, "HISS": 2.42, "r²SCAN": 1.51}, "barrier_rests_on_an_extended_curve_in": "DD-r²SCAN and HISS", "Marcus's_barrier_eV": {"HSE06": 0.71, "DD-r²SCAN": 1.1, "HISS": 0.77, "r²SCAN": 0.51}, "emitted_light_eV": {"HSE06": 1.36, "DD-r²SCAN": 1.78, "HISS": 1.61, "r²SCAN": 0.99}, "its_width_at_0_K_eV": {"HSE06": 0.5, "DD-r²SCAN": 0.49, "HISS": 0.5, "r²SCAN": 0.47}, "absorbed_light_that_frees_the_carrier_eV": {"HSE06": 2.64, "DD-r²SCAN": 3.22, "HISS": 3.26, "r²SCAN": 1.98}, "doubts_on_the_cross_section": "In HSE06 the capture releases over three times its relaxation energy, where one vibration gives far too little, and other routes usually take over. An attractive centre often captures much faster through its hydrogen-like states.", "direct_multiphonon_cross_section_at_300_K_cm²": {"HSE06": 3.8e-19, "DD-r²SCAN": 6.3e-23, "HISS": 1.9e-20, "r²SCAN": 2.1e-17}, "its_range_among_the_hybrids_in_decades": 3.8, "in_HSE06": {"coupling_eV_per_u½Å": 0.058, "coupling_taken_at": "Ga_Al–v_Al(-1)", "Sommerfeld_factor_at_300_K": 16.0, "coefficient_at_300_K_cm³_per_s": 3.5e-12, "cross_section_cm²": {"150 K": 4e-19, "450 K": 6.8e-19}, "its_activation_energy_near_300_K_eV": 0.02}}, "agreement_between_methods": {"the_level_lies": {"in the gap's lower half": "HSE06, DD-r²SCAN, HISS and r²SCAN"}, "the_lower_barrier_on_the_curves_is": {"the hole's": "HSE06, DD-r²SCAN, HISS and r²SCAN"}, "the_electron's_capture_is": {"inverted": "HSE06, DD-r²SCAN, HISS and r²SCAN"}, "the_hole's_capture_is": {"inverted": "HSE06, DD-r²SCAN, HISS and r²SCAN"}, "range_of_λ_among_the_hybrids_as_percent_of_its_mean": 25}, "atoms_in_HSE06": {"orbital_that_takes_the_carrier": "By Löwdin's projections at x = 0.5 and one k-point, which can make like atoms differ, it has 44% on N6 (mostly p) and 33% on N5 (mostly p), and 2% on the half of the atoms that is furthest from the defect.", "bonds_and_near_distances_that_change_most_Å_from_0_to_-1": ["N1–N5 3.308 → 3.392", "N7–N5 3.374 → 3.455", "Al4–N6 1.881 → 1.804", "N7–N1 3.454 → 3.527", "Al5–N6 1.862 → 1.801", "Al6–N6 1.864 → 1.803", "Al2–N5 1.857 → 1.802", "Al3–N5 1.856 → 1.802", "N5–Al1 1.856 → 1.816"], "shortest_distances_between_a_vacancy's_neighbours_Å": ["N–N 3.31 → 3.39 (3.07 in the perfect crystal)", "N–N 3.37 → 3.40 (3.07 in the perfect crystal)", "N–N 3.37 → 3.46 (3.07 in the perfect crystal)", "N–N 3.45 → 3.45 (3.11 in the perfect crystal)", "N–N 3.46 → 3.46 (3.11 in the perfect crystal)", "N–N 3.45 → 3.53 (3.11 in the perfect crystal)"], "columns": "atom | place at x = 0, in Å from the defect's middle | move to x = 1, in Å | moments at x = 0 and 1, in μB | Bader charges likewise", "nearest_atoms": ["Ga1 | -0.77 0.44 -1.25 | 0.01 0.00 -0.02 | 0.02 0.03 | 1.69 1.69", "N1 | -0.95 0.55 0.67 | -0.04 0.02 -0.02 | 0.62 0.70 | -1.69 -1.61", "N3 | -2.37 -0.47 -1.86 | 0.00 0.00 0.00 | 0.01 0.01 | -2.28 -2.29", "N4 | -0.78 2.29 -1.85 | 0.00 0.00 -0.01 | 0.01 0.01 | -2.28 -2.28", "N5 | 0.77 -0.44 3.31 | -0.03 -0.01 0.06 | 0.48 0.08 | -2.01 -2.36", "N6 | 2.49 0.55 0.60 | -0.04 -0.02 0.01 | 0.62 0.06 | -1.87 -2.37", "N7 | 0.77 -2.44 0.59 | 0.00 -0.04 -0.02 | 0.63 0.70 | -1.86 -1.78", "Al1 | 2.33 0.46 3.72 | -0.05 -0.03 -0.02 | 0.02 0.01 | 2.48 2.48", "Al2 | 0.77 -2.25 3.72 | -0.01 0.03 0.02 | 0.02 0.00 | 2.48 2.48", "Al3 | -0.80 0.46 3.72 | 0.03 -0.02 0.02 | 0.02 0.00 | 2.48 2.48", "Al4 | 2.33 0.45 -1.27 | 0.01 0.01 0.08 | 0.03 0.00 | 2.48 2.48", "Al5 | 3.90 -0.47 1.27 | -0.05 0.05 -0.03 | 0.03 0.00 | 2.48 2.48", "Al6 | 2.31 2.28 1.27 | 0.01 -0.07 -0.03 | 0.03 0.00 | 2.48 2.48"]}, "curves_in_HSE06": {"columns": "x | Q in u½Å | the cell's energy in eV above its own minimum, of Ga_Al–v_Al(0) | of Ga_Al–v_Al(-1). Brackets mark a point that the curve leaves out, as one charge's electrons are changing their state there or before it, and a dash one that wasn't obtained.", "points": ["-2.51 | -2.82 | 2.599 | –", "-1.86 | -2.09 | 1.407 | –", "-1.23 | -1.38 | 0.606 | –", "-0.59 | -0.66 | 0.136 | (0.661)", "0.00 | 0.00 | 0.000 | (0.455)", "0.25 | 0.28 | 0.026 | 0.275", "0.50 | 0.56 | 0.104 | 0.127", "0.75 | 0.84 | 0.237 | 0.033", "1.00 | 1.12 | 0.429 | 0.000", "1.52 | 1.71 | 1.031 | 0.152", "2.03 | 2.28 | 1.888 | 0.613", "2.53 | 2.85 | (3.002) | 1.411", "3.05 | 3.43 | – | 2.611"]}, "host_crystal": {"primitive_cell_Å": ["3.1071 0.0000 0.0000", "-1.5536 2.6908 0.0000", "0.0000 0.0000 4.9789"], "supercell_matrix": [[-4, 0, 0], [1, -2, 2], [2, 5, 0]], "nearest_image_Å": 12.4, "means_over_directions_in_r²SCAN": {"optical_permittivity": 4.24, "static_permittivity": 8.23, "mean_longitudinal_optical_phonon_meV": 113}, "masses_of_one_band_and_valley_in_HSE06": {"electron": {"density_of_states": 0.3, "harmonic_mean": 0.3}, "hole": {"density_of_states": 1.6, "harmonic_mean": 0.64}}}, "notes_on_the_results": {"notes_with_values_in_HSE06_unless_they_name_another_method": ["In HSE06 and DD-r²SCAN the carrier changes its orbital on the defect between the minima. The curves keep to one orbital, so barriers beyond that change are less sure."]}, "run_times": ["HSE06 relaxation and search for lower electronic states in our DFT code, 3 runs (159 atoms): 20 to 27 s each on one H100.", "HSE06 in our DFT code: both charges' relaxations, the points of both curves, and the searches for lower electronic states (159 atoms): 136 s on one H100.", "HSE06 relaxation of the perfect supercell, and band edges in the primitive cell, in our DFT code (160 atoms): 16 s on one H200.", "HSE06 electron–phonon couplings with the band edges in our DFT code (159 atoms): 126 s on one H100.", "DD-r²SCAN in our DFT code: both charges' relaxations, the points of both curves, and the searches for lower electronic states (159 atoms): 197 s on one H100.", "DD-r²SCAN relaxation of the perfect supercell, and band edges in the primitive cell, in our DFT code (160 atoms): 17 s on one H200.", "HISS in our DFT code: both charges' relaxations, the points of both curves, and the searches for lower electronic states (159 atoms): 185 s on one H100.", "HISS relaxation of the perfect supercell, and band edges in the primitive cell, in our DFT code (160 atoms): 34 s on one H200.", "r²SCAN in our DFT code: both charges' relaxations, the points of both curves, and the searches for lower electronic states (159 atoms): 628 s on 32 vCPUs (Intel Xeon 6975P-C).", "r²SCAN relaxation of the perfect supercell, and band edges in the primitive cell, in our DFT code (160 atoms): 12 s on one H200."]}